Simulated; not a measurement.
{"formula": "Rb2Ga2Sb2Se", "space_group": "C2/m", "property": "electric field gradients and quadrupole couplings", "method": {"name": "r²SCAN+rVV10", "program": "dft", "known_error": "In our tests on 74 crystals, 83 quadrupole couplings of various elements lay typically 10% from the measured ones, and within 25% four times in five, though small ones can be far off."}, "notes": ["The gradients are for atoms at rest. Vzz is the tensor's principal value of largest size. A coupling is the size of eQVzz/h, for the isotope's tabulated quadrupole moment Q (Stone, IAEA, INDC(NDS)-0833, 2021).", "Spin–orbit coupling is left out, which can move the gradients at and beside Sb. In our tests it moved some heavy elements' by next to nothing, and Bi's in Bi₂Se₃ by over half."], "caution": "The crystal's structure or ground state is in some doubt; see the notes after the results.", "values": {"sites": {"Rb": {"Vzz_1e21_V_per_m2": 4.11, "asymmetry": 0.59, "isotope": "87Rb", "quadrupole_coupling_size_MHz": 13.3, "highest_NQR_line_MHz": 7.0}, "Ga": {"Vzz_1e21_V_per_m2": 4.9, "asymmetry": 0.28, "isotope": "69Ga", "quadrupole_coupling_size_MHz": 20.3, "highest_NQR_line_MHz": 10.3}, "Sb": {"Vzz_1e21_V_per_m2": -10.3, "asymmetry": 0.47, "Vzz_axis": "at 58° to its shortest bond (to Ga)", "isotope": "121Sb", "quadrupole_coupling_size_MHz": 135, "highest_NQR_line_MHz": 39.0}, "Se": {"Vzz_1e21_V_per_m2": 34.4, "asymmetry": 0.14}}}, "structure": {"cell": {"a": 14.365, "b": 4.346, "c": 8.73, "beta": 122.19}, "sites": [["Rb", "4i", 0.4394, 0, 0.6717], ["Ga", "4i", 0.1888, 0, 0.0629], ["Sb", "4i", 0.1941, 0, 0.7532], ["Se", "2a", 0, 0, 0]], "relaxed_in": "r²SCAN+rVV10", "starting_structure": "a calculated one from the Alexandria database"}, "ground_state": {"method": "r²SCAN+rVV10", "program": "dft", "energy_above_hull_meV_per_atom": 58, "magnetic_order": "none"}, "notes_on_the_results": {"notes": ["By Löwdin's projections, Sb's p orbital along the axis of Vzz holds 1.36 electrons, and the two across it 1.19 each on average. These counts move charge from anions to cations, so they compare only between sites with like neighbours, and to about 0.03 electron. In our tests an imbalance of under 0.2 electron followed the gradient poorly.", "The remaining notes are on the crystal's structure and ground state.", "In r²SCAN+rVV10, a gap as narrow as this crystal's is often half the real one, or less."]}, "run_times": {"this_property": ["r²SCAN+rVV10 single point with electric field gradients (7 atoms, 189 k-points): 23 s on 4 vCPUs (Intel Xeon).", "r²SCAN+rVV10 single point (7 atoms, 189 k-points): 27 s on 4 vCPUs (Intel Xeon).", "Together these used 3.3 vCPU-minutes."]}}